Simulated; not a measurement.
{"step": "CH3NCCH* → CH2NCCH* + H*", "face": "CoAl(110)", "about": "Part of a network of reactions for the thermal atomic layer deposition of CoAl on itself. The slab was cut from the crystal at rev-vdW-DF2's lattice (a = 2.839 Å), and is 6.2 Å thick, with its lowest 50% of atoms held and Al and Co outermost. It's the face that NiAl and RhAl have lowest in rev-vdW-DF2, and its surface energy is 5% above that of CoAl's own lowest, (210), at the middle of the film's range of chemical potentials. In rev-vdW-DF2's tests of this slab with Cl, CO and an adatom, a finer k-mesh than the energies' moved an energy of adsorption by up to 0.02 eV (0.8%), a wider cell (where the site was the same) by 0.006 eV (0.3%), and more held layers by 0.04 eV (1.9%), where the percentages are of those energies' mean size. The clean slab has no moment in rev-vdW-DF2, but r²SCAN+rVV10 has a magnetic state that is 41 meV an atom lower, which isn't used.", "method": "Plane-wave PAW DFT in our DFT code. rev-vdW-DF2 made the structures and vibrations, from starts that learned potentials proposed, and r²SCAN+rVV10, optB88-vdW and RPBE are single points on those structures. optB88-vdW is close kin to rev-vdW-DF2, so their agreement shows little, and RPBE has no dispersion, so it binds large fragments too weakly. A star marks what is adsorbed. Each fragment is alone in its cell on a clean face, where a film that grows is crowded and rough. Energies are electronic, with no zero-point energy unless they say so. The slab is Al32Co32, with its lowest 32 atoms held, in a cell of 0.91 nm² by 22.5 Å, with a dipole correction. Its k-mesh is 2×2 shifted for structures and 3×3 shifted for energies, which are extrapolated from a Gaussian smearing of 0.2 eV. Each energy had a search for lower electronic states. rev-vdW-DF2's also tested for a magnet, and the other methods have spin only where it found one. Wavenumbers are with the slab held still, so by the reduced mass the stretch of a bond to one of its atoms is too low, by up to about half where that atom is much the lighter. Reactants and products are each at their lowest found, and apart, from runs that aren't among those timed here. Atoms count as bonded within 1.22 times the sum of their covalent radii plus 0.1 Å, and hollows of different stacking aren't told apart.", "search": "The learned potential PET-MAD began 18 scans and 40 guesses with the bonds half made, and refined the lowest, which it also tried at 24 other places. Another learned potential climbed from 32 copies of the lowest tops. DFT tried 2 of the lowest paths, and a lower one may exist. Moves between sites and conformers are taken to be faster than the step. One calculator jumped between all these structures, which is the likely cause of any warning on its trajectory's energy.", "known_errors": ["Against 15 barriers of small molecules on Ru, Rh, Ir and NiAl, derived from measurements (three are those of functionals that match molecular beams, one of them RPBE), the mean absolute error was 0.41 eV (46% of the mean size) in rev-vdW-DF2, 0.50 (55%) in r²SCAN+rVV10, 0.35 (39%) in optB88-vdW and 0.16 (18%) in RPBE. On average rev-vdW-DF2 put the 7 from the gas 0.56 eV (77%) too low, the 5 splittings on the surface 0.29 eV (31%) too low and the 3 recombinations 0.28 eV (22%) too high. In rev-vdW-DF2, 29 differences between them of over 0.2 eV (0.87 on average) were 58% off, and 86% had the right sign. So rev-vdW-DF2 missed our pass mark (0.2 eV and 25%, with differences under 50% off and 85% right in sign). RPBE met it. Trends between faces are barely tested. No measured case had a halogen, a precursor or a large ligand, or was on Mo or a silicide.", "A random 162 steps were searched again on PET-MAD alone, about three times as hard and from another seed. In rev-vdW-DF2 its top was over 0.1 eV lower (about 14% of a typical barrier) in 24, and that much higher in 11. Only 10 of the lower ones were converged saddles that lead to the products, and those were at most 0.5 eV lower.", "As a test of the program alone, VASP made r²SCAN+rVV10 single points on the same structures for 1099 steps of smaller fragments without spin. Its barriers differed from our DFT code's by a mean 0.004 eV (0.6% of their mean size), and by at most 0.03."], "outcome": "The top is a saddle that was converged on DFT's forces, with a negative curvature along its mode. DFT relaxations from its two sides gave the structures before and after it. Those could stop at 0.05 eV/Å, so either may be a shelf and no true minimum.", "top_above_the_reactants_eV": {"rev-vdW-DF2": 0.73, "r²SCAN+rVV10": 0.73, "optB88-vdW": 0.77, "RPBE": 0.69, "range": "0.08 eV, 11% of their mean size (0.04 eV without RPBE)"}, "reaction_energy_eV": {"rev-vdW-DF2": -0.17, "r²SCAN+rVV10": -0.31, "optB88-vdW": -0.07, "RPBE": -0.06, "range": "0.25 eV, 164% of their mean size (0.24 eV without RPBE)", "signs": "agree"}, "rates": {"about": "By transition-state theory, at kT/h over the highest in free energy of the top and the two sides, with no tunnelling, diffusion or count of equivalent paths. Where two fragments meet, a constant is per site, and is to be multiplied by both coverages. The adsorbate's atoms vibrate harmonically on a rigid slab, with imaginary modes and those under 50 cm⁻¹ raised to that, which understates the entropy of what is loosely bound.", "°C": [200, 300, 400], "forward": {"rev-vdW-DF2_zero_point_change_to_the_top_eV": -0.19, "rev-vdW-DF2_prefactor_over_the_top_at_300_°C_per_s": "7.9e+12", "log10_rate_constant_per_s": {"rev-vdW-DF2": [7.1, 8.1, 8.9], "r²SCAN+rVV10": [7.2, 8.2, 9.0], "optB88-vdW": [6.7, 7.8, 8.6], "RPBE": [7.5, 8.5, 9.2], "range": [0.8, 0.7, 0.6], "range_without_RPBE": [0.5, 0.4, 0.4]}}, "backward": {"rev-vdW-DF2_zero_point_change_to_the_top_eV": -0.02, "rev-vdW-DF2_prefactor_over_the_top_at_300_°C_per_s": "1.7e+13", "log10_rate_constant_per_s": {"rev-vdW-DF2": [3.8, 5.5, 6.7], "r²SCAN+rVV10": [2.3, 4.3, 5.6], "optB88-vdW": [4.5, 6.1, 7.2], "RPBE": [5.3, 6.8, 7.8], "range": [3.0, 2.5, 2.2], "range_without_RPBE": [2.2, 1.8, 1.6]}}}, "in_rev-vdW-DF2": {"apart": {"CH3NCCH*": "C to 2 Al and 1 Co; C to 2 Al and 2 Co; N to 1 Al and 1 Co", "CH2NCCH*": "C to 1 Al and 2 Co; C to 1 Al and 1 Co (×2); N to 1 Al", "H*": "H to 2 Co"}, "along_the_path": {"before": {"eV_against_the_top_on_the_structures_mesh": -0.41, "parting_C5–H8_Å": 1.11, "bonded": "C to 1 Al and 2 Co; C to 1 Co"}, "top": {"eV_against_the_top_on_the_structures_mesh": 0.0, "parting_C5–H8_Å": 1.61, "bonded": "C to 1 Al and 2 Co; C to 1 Al and 1 Co; H to 1 Co"}, "after": {"eV_against_the_top_on_the_structures_mesh": -0.43, "parting_C5–H8_Å": 2.68, "bonded": "C to 1 Al and 2 Co (×2); H to 1 Co"}}, "at_the_top": {"bonds_to_the_slab_Å": {"C1–Co(s)": [1.98, 2.1], "C1–Al(s)": [2.1], "C3–Co(s)": [1.94], "C3–Al(s)": [2.23], "H8–Co(s)": [1.61]}, "own_bonds_Å": {"C1–H2": 1.1, "C1–C3": 1.39, "C3–N4": 1.33, "N4–C5": 1.32, "C5–H6": 1.09, "C5–H7": 1.1}, "bader_charge_e": -1.31, "bader_charges_e": {"C1": -0.7, "H2": 0.07, "C3": 0.01, "N4": -1.16, "C5": 0.53, "H6": 0.07, "H7": 0.03, "H8": -0.17}, "work_function_eV": {"clean": 5.0, "with_it": 4.58}, "d_band_centre_of_the_bonded_atoms_when_clean_eV": -0.72, "largest_move_of_a_slab_atom_Å": 0.22, "wavenumbers_cm-1": "489i 80 178 220 278 305 344 422 474 566 587 738 751 850 946 1032 1116 1254 1360 1460 1537 2889 2962 3072", "structure_Å": "C1 0.00 0.00 1.36; H2 -0.52 0.42 2.24; C3 0.80 -1.13 1.50; N4 1.55 -1.64 2.47; C5 1.72 -2.95 2.65; H6 2.49 -3.26 3.36; H7 0.87 -3.64 2.52; H8 2.43 -3.48 1.31; Al(s) -1.31 0.79 -0.07; Co(s) 1.21 0.62 -0.08; Co(s) -0.29 -1.52 -0.06; Al(s) 2.21 -1.66 -0.14; Co(s) 2.89 -3.95 -0.16"}}, "run_times": ["a search for a fragment's poses with the learned potential PET-MAD (72 atoms): 462 s on 16 vCPUs (Intel Xeon).", "a search for a step's saddles with the learned potential PET-MAD (72 atoms): 448 s on 16 vCPUs (Intel Xeon).", "rev-vdW-DF2 search for a saddle and its ends in our DFT code, with the learned potential PET-MAD choosing the steps (72 atoms): 483 s on 16 vCPUs (Intel Xeon).", "rev-vdW-DF2 relaxation of a slab in our DFT code (64 atoms): 17 s on 16 vCPUs (AMD EPYC).", "rev-vdW-DF2 single point on a slab in our DFT code, with a search for lower electronic states, 3 runs (64 to 72 atoms): 11 to 318 s each on 16 vCPUs (AMD EPYC).", "r²SCAN+rVV10 single point on a slab in our DFT code, with a search for lower electronic states, 2 runs (64 to 72 atoms): 62 to 81 s each on 16 vCPUs (AMD EPYC).", "optB88-vdW single point on a slab in our DFT code, with a search for lower electronic states, 2 runs (64 to 72 atoms): 23 to 49 s each on 16 vCPUs (AMD EPYC, Intel Xeon).", "RPBE single point on a slab in our DFT code, with a search for lower electronic states, 2 runs (64 to 72 atoms): 15 to 24 s each on 16 vCPUs (AMD EPYC).", "searches for saddles and their ends with a learned potential, and not DFT (72 atoms): 18 s on one shared H100.", "rev-vdW-DF2 force constants of an adsorbate by finite differences in our DFT code, 2 runs (72 atoms): 258 to 713 s each on 16 vCPUs (AMD EPYC, Intel Xeon)."]}